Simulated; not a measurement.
{"formula": "Cs2TlTiCl6", "space_group": "P-1", "property": "Bader charges", "method": {"name": "r²SCAN+U+rVV10 (U = 1.4 eV on Ti), with Bader's analysis of the density", "program": "our DFT code", "known_error": "In our tests on over 100 crystals, our DFT code's and VASP's mean charges of an element differed by 0.01 e in the median, and by about 0.3 e at most, in perchlorates, where our DFT code's match a calculation with all the electrons."}, "notes": ["A Bader charge is not an oxidation state: in a salt it's usually smaller, and in an alloy it also counts how the atoms share the space.", "Our own script averages the atoms' charges, and gives any maximum of the density on a bond between two like atoms of a non-metal or metalloid to those atoms.", "The values leave out spin–orbit coupling.", "The remaining notes are on the crystal's structure and ground state.", "In our tests on five chlorides and bromides, the gap in r²SCAN with a U was up to 1.5 eV too narrow.", "r²SCAN+U+rVV10 can choose the wrong magnetic order, or give one to a crystal that really has none.", "A U can give moments to a compound with one d electron that really has none, as it does the metal SrVO₃, and VO₂, whose ions really pair.", "With a U, an order of the d orbitals can distort a crystal far more than it really does."], "caution": "The crystal's structure or ground state is in some doubt; see the notes after the results.", "structure": {"cell": {"a": 7.442, "b": 7.52, "c": 7.632, "alpha": 62.62, "beta": 62.09, "gamma": 61.87}, "sites": [["Cs", "2i", 0.2478, 0.2546, 0.2482], ["Tl", "1a", 0, 0, 0], ["Ti", "1h", 0.5, 0.5, 0.5], ["Cl", "2i", 0.2356, 0.7292, 0.3187], ["Cl", "2i", 0.2785, 0.6708, 0.7748], ["Cl", "2i", 0.3177, 0.2376, 0.6957]], "relaxed_in": "r²SCAN+U+rVV10 (U = 1.4 eV on Ti)", "starting_structure": "a calculated one from the Alexandria database"}, "values": {"mean_charges_e": {"Cs": 0.89, "Tl": 0.75, "Ti": 1.93, "Cl": -0.74}, "mean_basin_volumes_Å3": {"Cs": 40.0, "Tl": 29.2, "Ti": 9.5, "Cl": 32.9}}, "ground_state": {"method": "r²SCAN+U+rVV10", "program": "our DFT code", "energy_above_hull_meV_per_atom": 13, "magnetic_order": "ferromagnetic", "kind_of_order_is_decided_in_this_method": false}, "notes_on_the_results": {"notes": ["The remaining notes are on the crystal's structure and ground state.", "The crystal's relaxation began in space group Fm-3m with 10 atoms in the primitive cell, and didn't keep that symmetry.", "The magnetic order is undecided, since the lowest states are too close to rank with confidence. The spins lie 7.4 Å or more apart and hardly couple, so they would be paramagnetic at all but the lowest temperatures.", "The gap depends on the order: in r²SCAN+U+rVV10 and on the same k-points, another state, with opposed spins and no net moment, has a gap that is 0.09 eV wider."]}, "run_times": {"this_property": ["Our DFT code, r²SCAN+U+rVV10 single point with Bader charges (10 atoms, 144 k-points, spin-polarised): 44 s on 16 vCPUs (Intel Xeon)."]}}